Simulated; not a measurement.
{"material": "amorphous SiO₂/largely crystalline HfO₂ with an oxide layer of 75% Ta and 25% Dy", "family": "dipole layers between amorphous silica and largely crystalline hafnia", "design": {"dopant": "Dy", "codopant": "Ta", "share": 75}, "added_cations_1e14_per_cm2": {"Dy": 1.81, "Ta": 5.44}, "method": "Learned potentials made this structure. NEP89 quenched the two films, and PET-MAD relaxed them, and then, with every mass set to 25 u, melted the middle of the stack at 5000 K, held it at 3200 K for 4.5 ps, cooled it to 1400 K in 9 ps and then to 100 K, and relaxed it. r²SCAN in our DFT code at 500 eV (PAW, Γ point, dipole correction) then relaxed it for up to 12 steps, towards 0.12 eV/Å. Atoms tagged 0 stayed where the potentials put them, and those tagged 2 moved as one body. The undoped stacks' and crystalline oxides' values were calculated beforehand in our DFT code, with the same PAW files. A threshold shift is the vacuum step of a blank, which is the same stack with a layer of HfO₂, less this stack's. The learned potential is poor for open 4f shells, so it melted Y in place of Dy, and only the DFT relaxation tells the two apart. There Dy is trivalent, with its 4f electrons held in the core, so their levels are left out of the gap.", "check_against_measurements": "This method missed its check: for six elements, differences between mean shifts were 0.32 V off, where 0.25 was allowed and predicting no change gives 0.44. That supports a large change's direction, and not its size. The other quantities are unchecked. Measured with Dy alone, in other stacks: about −0.25 V from a 1 nm cap, of which an unknown share reached the interface (Van Elshocht et al., Journal of Vacuum Science and Technology B 27, 209, 2009).", "limits": "There is no silicon channel, gate metal or fixed charge, and the layer was put at the interface by hand. The potentials have no explicit long-range electrostatics. PET-MAD's energies favour large dipoles more than r²SCAN's do, so it probably exaggerates differences between layers. The slab's free faces can set its gap. The melt's height is fixed by an assumed volume for each oxide, which the added thickness mostly repeats.", "note": "This is one small glass. Its step scatters from glass to glass by 0.6 to 1.2 V, depending on the layer, so only the mean of many is a prediction. A state's shares are as our DFT code divides it among the atoms, and another division would give other shares.", "caution": "Some of these results are doubtful; see the notes after them.", "zero_of_the_shifts": "The blank only adds HfO₂ to HfO₂, which should shift nothing, yet its vacuum step lies 0.26 ± 0.05 V from that of the stack with no layer, for an unknown cause. So the zero of these shifts is unsure by about that much, and those from the blank were mostly more negative than the measured ones. This layer's mean shift is negative from the blank and positive from the stack with no layer, so the calculation doesn't show which way it moves a threshold.", "threshold_shift_of_all_cells_V": {"mean": -0.129, "standard_error": 0.079, "cells": 127, "mean_from_the_stack_with_no_layer": 0.136}, "r2SCAN": {"vacuum_step_hafnia_less_silica_eV": -2.898, "slab_gap_eV": 3.362, "highest_filled_state_shares": {"O": 0.95, "Si": 0.04, "Hf": 0.0, "Dy": 0.01, "Ta": 0.0}, "lowest_empty_state_shares": {"O": 0.39, "Si": 0.0, "Hf": 0.59, "Dy": 0.0, "Ta": 0.01}, "threshold_shift_V": 0.954, "largest_force_left_eV_per_angstrom": 0.061, "dopants": {"Dy": {"effective_coordination_number": 5.1, "oxygen_bond_angstrom": 2.241, "share_of_its_oxygens_on_Si": 0.45, "share_of_its_oxygens_on_Hf": 0.36}, "Ta": {"effective_coordination_number": 5.02, "oxygen_bond_angstrom": 1.936, "share_of_its_oxygens_on_Si": 0.44, "share_of_its_oxygens_on_Hf": 0.44}}, "Si_O_Si_bridges": 39, "oxygens_on_one_Si": 18, "O_O_bonds": 0}, "structure_from_the_learned_potentials": {"cell_angstrom": [10.5, 10.5, 30.0], "elements": "O O O O O Si Si O Si Si Si Si O O O O O O Si O O O Si O Si Si O Si Si O O O O O O Si O O O O Si O O O O Si Si Si O O O Si Si Si O O O O O O O Si O O O Si O O Si Si O O Hf Hf O Hf Hf O Hf O O O O O Hf O O O O Hf O O Hf Hf Hf Hf Hf O Hf O O Hf Hf O O O O O O O O Hf O O Hf O Hf O O O O O Hf O O Hf O O O O O Hf O O O O Hf O Hf O O O Hf O Dy O Ta Ta O O O O O O O O O O O O O O Ta O O Ta Dy O Ta Ta", "tags": "11100010101011010011110001001100010111001110101101010011110111000111000021212112221112111112212111112221211122222222222121111112212221112112122211111111111111111111111111", "positions_angstrom": [[7.418, 0.695, 10.095], [1.216, 7.912, 9.936], [10.331, 8.489, 13.131], [3.056, 2.138, 5.527], [9.836, 2.84, 7.82], [6.588, 8.017, 8.777], [9.915, 7.654, 14.462], [6.633, 6.939, 7.573], [2.769, 8.276, 9.629], [5.746, 5.693, 7.085], [7.763, 3.864, 12.508], [9.728, 3.36, 6.266], [9.361, 9.554, 10.702], [3.52, 4.274, 15.942], [7.892, 8.933, 8.622], [2.731, 0.66, 10.927], [4.562, 0.267, 6.695], [6.863, 2.815, 7.76], [7.811, 6.485, 11.065], [1.711, 2.698, 12.154], [7.029, 2.459, 12.115], [6.644, 7.203, 10.171], [1.737, 2.535, 6.361], [1.404, 1.349, 7.437], [3.181, 6.99, 6.94], [0.365, 6.499, 10.127], [0.522, 5.616, 8.769], [4.098, 9.515, 7.561], [9.83, 9.773, 12.234], [3.431, 9.624, 15.902], [2.936, 9.624, 8.713], [5.341, 8.984, 8.45], [10.031, 4.957, 6.391], [0.456, 0.396, 12.232], [1.696, 6.51, 6.539], [1.354, 1.42, 11.316], [3.582, 8.725, 11.031], [5.555, 8.758, 17.369], [3.284, 7.019, 8.575], [5.412, 4.876, 8.446], [3.742, 10.23, 11.756], [0.529, 1.698, 9.932], [7.59, 4.865, 11.231], [1.871, 3.975, 7.13], [3.497, 6.854, 16.071], [6.883, 3.196, 6.165], [0.345, 8.073, 17.357], [3.389, 5.612, 15.011], [3.531, 8.483, 6.438], [0.336, 3.766, 15.365], [0.426, 2.668, 5.405], [2.883, 0.303, 14.858], [5.512, 3.273, 8.56], [0.095, 1.511, 8.393], [9.258, 6.781, 10.407], [7.516, 7.048, 12.567], [0.971, 5.708, 11.33], [0.402, 7.767, 15.768], [6.562, 4.777, 6.036], [5.268, 0.4, 11.609], [8.459, 10.25, 13.012], [8.528, 10.172, 9.444], [9.449, 0.382, 8.295], [4.343, 6.039, 6.36], [8.344, 2.953, 5.558], [6.309, 1.518, 10.97], [5.543, 2.606, 10.028], [5.895, 8.516, 14.01], [0.892, 5.282, 7.231], [4.426, 1.811, 6.318], [4.299, 2.592, 7.741], [5.72, 2.302, 5.47], [7.383, 1.736, 24.165], [0.408, 3.022, 20.448], [2.13, 0.593, 24.584], [0.528, 7.823, 20.526], [3.882, 1.743, 24.164], [5.647, 9.231, 20.883], [8.971, 0.217, 19.209], [2.127, 5.847, 24.592], [0.38, 2.996, 22.586], [9.13, 8.286, 24.534], [4.242, 6.767, 18.654], [9.724, 6.079, 14.161], [3.701, 2.977, 20.446], [5.635, 0.593, 24.588], [8.505, 1.4, 17.615], [9.266, 3.686, 13.064], [10.488, 3.771, 18.638], [7.565, 2.898, 20.517], [0.381, 0.626, 18.62], [0.378, 5.522, 22.777], [3.878, 6.997, 24.162], [5.605, 10.387, 19.045], [9.131, 9.654, 23.055], [5.689, 5.335, 19.143], [7.492, 7.913, 20.485], [7.411, 9.286, 18.933], [9.207, 5.339, 18.848], [9.185, 9.333, 20.834], [9.128, 5.845, 24.595], [0.38, 1.739, 24.165], [5.632, 9.658, 23.059], [6.46, 1.049, 14.538], [5.63, 5.849, 24.591], [1.825, 9.481, 20.797], [9.202, 6.768, 20.5], [7.354, 6.736, 18.642], [7.383, 0.271, 22.767], [5.63, 3.035, 24.539], [9.131, 3.031, 24.547], [2.129, 9.66, 23.056], [2.127, 8.288, 24.528], [0.379, 8.248, 22.575], [7.381, 6.994, 24.164], [0.379, 0.275, 22.769], [9.13, 4.404, 23.072], [7.39, 2.994, 22.586], [5.626, 8.289, 24.534], [3.785, 9.287, 19.027], [3.881, 8.249, 22.576], [7.411, 10.083, 16.199], [2.276, 0.28, 19.248], [6.998, 1.14, 19.833], [5.617, 3.947, 20.875], [7.526, 8.164, 17.068], [5.426, 1.111, 17.428], [7.385, 8.243, 22.578], [3.879, 5.521, 22.779], [5.993, 3.246, 16.429], [3.884, 0.275, 22.772], [5.63, 4.409, 23.069], [2.132, 3.034, 24.539], [9.312, 1.716, 20.544], [1.755, 8.759, 17.841], [4.336, 3.813, 18.656], [0.378, 6.996, 24.161], [2.208, 6.903, 20.704], [3.991, 7.767, 20.481], [9.129, 0.588, 24.585], [6.664, 6.659, 15.928], [7.382, 5.521, 22.778], [2.127, 4.407, 23.068], [3.882, 2.996, 22.582], [0.391, 1.941, 16.72], [8.459, 8.256, 14.992], [4.119, 2.701, 16.791], [7.06, 1.675, 16.312], [3.76, 1.644, 15.258], [8.476, 2.678, 15.501], [4.706, 5.835, 14.019], [7.213, 4.706, 13.889], [1.361, 0.649, 15.278], [9.183, 4.227, 20.918], [2.588, 1.859, 17.718], [7.424, 4.188, 18.969], [3.31, 10.278, 13.35], [8.938, 5.326, 16.8], [2.114, 4.177, 20.937], [9.487, 8.928, 17.671], [2.109, 5.693, 14.151], [0.209, 6.855, 18.47], [3.712, 8.291, 17.19], [5.742, 6.632, 20.724], [1.951, 1.736, 20.559], [9.15, 4.446, 15.153], [0.912, 4.444, 12.943], [4.207, 1.12, 19.881], [6.404, 6.556, 14.11], [7.168, 9.837, 14.296]]}, "structure_after_r2SCAN": {"cell_angstrom": [10.5, 10.5, 30.0], "elements": "O O O O O Si Si O Si Si Si Si O O O O O O Si O O O Si O Si Si O Si Si O O O O O O Si O O O O Si O O O O Si Si Si O O O Si Si Si O O O O O O O Si O O O Si O O Si Si O O Hf Hf O Hf Hf O Hf O O O O O Hf O O O O Hf O O Hf Hf Hf Hf Hf O Hf O O Hf Hf O O O O O O O O Hf O O Hf O Hf O O O O O Hf O O Hf O O O O O Hf O O O O Hf O Hf O O O Hf O Dy O Ta Ta O O O O O O O O O O O O O O Ta O O Ta Dy O Ta Ta", "tags": "11100010101011010011110001001100010111001110101101010011110111000111000021212112221112111112212111112221211122222222222121111112212221112112122211111111111111111111111111", "positions_angstrom": [[7.434, 0.677, 10.058], [1.211, 7.943, 9.909], [10.42, 8.402, 12.966], [3.056, 2.138, 5.527], [9.836, 2.84, 7.82], [6.588, 8.017, 8.777], [9.987, 7.545, 14.265], [6.633, 6.939, 7.573], [2.77, 8.263, 9.599], [5.746, 5.693, 7.085], [7.821, 3.797, 12.358], [9.728, 3.36, 6.266], [9.416, 9.545, 10.637], [3.603, 4.187, 15.738], [7.892, 8.933, 8.622], [2.817, 0.621, 10.816], [4.562, 0.267, 6.695], [6.863, 2.815, 7.76], [7.844, 6.437, 10.966], [1.87, 2.625, 12.1], [7.058, 2.404, 12.052], [6.64, 7.188, 10.162], [1.737, 2.535, 6.361], [1.404, 1.349, 7.437], [3.181, 6.99, 6.94], [0.375, 6.53, 10.088], [0.522, 5.616, 8.769], [4.098, 9.515, 7.561], [9.942, 9.735, 12.141], [3.45, 9.573, 15.761], [2.936, 9.624, 8.713], [5.341, 8.984, 8.45], [10.031, 4.957, 6.391], [0.587, 0.331, 12.167], [1.696, 6.51, 6.539], [1.454, 1.377, 11.243], [3.622, 8.662, 10.98], [5.644, 8.638, 17.106], [3.284, 7.019, 8.575], [5.412, 4.876, 8.446], [3.793, 10.17, 11.657], [0.551, 1.7, 9.927], [7.633, 4.812, 11.094], [1.871, 3.975, 7.13], [3.65, 6.77, 15.794], [6.883, 3.196, 6.165], [0.436, 7.899, 17.142], [3.475, 5.5, 14.778], [3.531, 8.483, 6.438], [0.405, 3.689, 15.162], [0.426, 2.668, 5.405], [2.894, 0.233, 14.701], [5.512, 3.273, 8.56], [0.095, 1.511, 8.393], [9.266, 6.793, 10.319], [7.618, 6.97, 12.487], [0.984, 5.749, 11.295], [0.494, 7.659, 15.552], [6.562, 4.777, 6.036], [5.32, 0.331, 11.56], [8.601, 10.214, 12.963], [8.541, 10.164, 9.418], [9.449, 0.382, 8.295], [4.343, 6.039, 6.36], [8.344, 2.953, 5.558], [6.316, 1.482, 10.914], [5.531, 2.586, 10.021], [5.933, 8.4, 13.874], [0.892, 5.282, 7.231], [4.426, 1.811, 6.318], [4.299, 2.592, 7.741], [5.72, 2.302, 5.47], [7.468, 1.542, 23.881], [0.488, 2.787, 20.157], [2.215, 0.399, 24.3], [0.636, 7.655, 20.232], [3.967, 1.549, 23.88], [5.731, 9.064, 20.609], [9.051, 0.057, 18.983], [2.212, 5.653, 24.308], [0.464, 2.802, 22.302], [9.215, 8.092, 24.25], [4.333, 6.636, 18.395], [9.803, 5.974, 13.962], [3.777, 2.815, 20.174], [5.719, 0.399, 24.304], [8.574, 1.27, 17.425], [9.335, 3.592, 12.875], [10.55, 3.576, 18.351], [7.641, 2.742, 20.244], [0.455, 0.539, 18.422], [0.462, 5.328, 22.493], [3.962, 6.803, 23.878], [5.694, 10.252, 18.785], [9.215, 9.46, 22.771], [5.776, 5.197, 18.885], [7.573, 7.747, 20.214], [7.487, 9.138, 18.684], [9.297, 5.17, 18.604], [9.258, 9.164, 20.581], [9.212, 5.651, 24.311], [0.464, 1.545, 23.881], [5.716, 9.464, 22.775], [6.506, 0.935, 14.37], [5.714, 5.655, 24.307], [1.94, 9.297, 20.536], [9.294, 6.612, 20.228], [7.425, 6.593, 18.408], [7.467, 0.077, 22.483], [5.714, 2.841, 24.255], [9.215, 2.837, 24.263], [2.214, 9.466, 22.772], [2.211, 8.094, 24.244], [0.464, 8.054, 22.291], [7.465, 6.8, 23.88], [0.464, 0.081, 22.485], [9.214, 4.21, 22.788], [7.474, 2.8, 22.302], [5.711, 8.095, 24.25], [3.882, 9.156, 18.773], [3.965, 8.055, 22.292], [7.52, 9.974, 16.002], [2.365, 0.143, 18.982], [7.072, 0.978, 19.605], [5.702, 3.778, 20.606], [7.611, 8.019, 16.84], [5.498, 1.007, 17.196], [7.469, 8.049, 22.294], [3.964, 5.327, 22.495], [6.073, 3.14, 16.217], [3.968, 0.081, 22.488], [5.714, 4.215, 22.785], [2.216, 2.84, 24.255], [9.369, 1.542, 20.329], [1.824, 8.589, 17.672], [4.418, 3.689, 18.408], [0.463, 6.802, 23.877], [2.292, 6.72, 20.434], [4.061, 7.621, 20.206], [9.213, 0.394, 24.301], [6.704, 6.506, 15.75], [7.466, 5.327, 22.494], [2.212, 4.213, 22.784], [3.966, 2.802, 22.298], [0.35, 1.866, 16.508], [8.53, 8.131, 14.817], [4.186, 2.605, 16.579], [7.139, 1.572, 16.103], [3.796, 1.564, 15.054], [8.596, 2.558, 15.329], [4.772, 5.654, 13.754], [7.3, 4.61, 13.75], [1.379, 0.569, 15.12], [9.284, 4.05, 20.631], [2.673, 1.762, 17.534], [7.503, 4.042, 18.705], [3.328, 10.178, 13.23], [8.991, 5.253, 16.578], [2.176, 3.985, 20.647], [9.588, 8.748, 17.506], [2.161, 5.63, 13.987], [0.321, 6.642, 18.201], [3.802, 8.178, 16.947], [5.808, 6.467, 20.477], [2.051, 1.538, 20.355], [9.216, 4.354, 14.94], [0.978, 4.363, 12.791], [4.294, 0.968, 19.628], [6.432, 6.451, 13.939], [7.226, 9.726, 14.114]]}, "notes_on_the_results": {"known_limit": "Where our DFT code holds a lanthanide's 4f shell in the core, it uses pslibrary's PAW files with an added f projector. That projector was set by agreement with VASP, so a repeat in VASP isn't wholly independent. "}, "run_times": ["melt and quench of 2 cells with the learned potential PET-MAD, 64 runs (170 atoms): 2,599 to 6,915 s each on 4 vCPUs (AMD EPYC, Intel Xeon).", "r²SCAN relaxation in our DFT code, 128 runs (170 atoms): 125 to 1,267 s each on 16 vCPUs (AMD EPYC, Intel Xeon).", "HSE06 single point in our DFT code, 4 runs (170 atoms): 543 to 1,200 s each on 16 vCPUs (AMD EPYC, Intel Xeon)."]}